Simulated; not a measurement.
{"material": "amorphous SiO₂/largely crystalline HfO₂ with an oxide layer of 75% Al and 25% Ti", "family": "dipole layers between amorphous silica and largely crystalline hafnia", "design": {"dopant": "Al", "codopant": "Ti", "share": 25}, "added_cations_1e14_per_cm2": {"Al": 5.44, "Ti": 1.81}, "method": "Learned potentials made this structure. NEP89 quenched the two films, and PET-MAD relaxed them, and then, with every mass set to 25 u, melted the middle of the stack at 5000 K, held it at 3200 K for 4.5 ps, cooled it to 1400 K in 9 ps and then to 100 K, and relaxed it. r²SCAN at 500 eV (PAW, Γ point, dipole correction) then relaxed it for up to 12 steps, towards 0.12 eV/Å. Atoms tagged 0 stayed where the potentials put them, and those tagged 2 moved as one body. The undoped stacks' and crystalline oxides' values were calculated beforehand in the DFT code, with the same PAW files. A threshold shift is the vacuum step of a blank, which is the same stack with a layer of HfO₂, less this stack's.", "check_against_measurements": "This method missed its check: for six elements, differences between mean shifts were 0.32 V off, where 0.25 was allowed and predicting no change gives 0.44. That supports a large change's direction, and not its size. The other quantities are unchecked. Measured with Al alone, in other stacks: +40 mV for each 10¹⁴/cm² (Suarez-Segovia et al., IEEE Electron Device Letters), and +0.12 V for 0.56 nm of its oxide (Zheng et al., IEEE Transactions on Electron Devices, 2022). Measured with Ti alone, in other stacks: about +0.25 V for 1 nm of its oxide (Maeng et al., Applied Physics Letters 96, 082905, 2010).", "limits": "There is no silicon channel, gate metal or fixed charge, and the layer was put at the interface by hand. The potentials have no explicit long-range electrostatics. PET-MAD's energies favour large dipoles more than r²SCAN's do, so it probably exaggerates differences between layers. The slab's free faces can set its gap. The melt's height is fixed by an assumed volume for each oxide, which the added thickness mostly repeats.", "note": "This is one small glass. Its step scatters from glass to glass by 0.6 to 1.2 V, depending on the layer, so only the mean of many is a prediction. A state's shares are as the DFT code divides it among the atoms, and another division would give other shares.", "zero_of_the_shifts": "The blank only adds HfO₂ to HfO₂, which should shift nothing, yet its vacuum step lies 0.26 ± 0.05 V from that of the stack with no layer, for an unknown cause. So the zero of these shifts is unsure by about that much, and those from the blank were mostly more negative than the measured ones.", "threshold_shift_of_all_cells_V": {"mean": 0.167, "standard_error": 0.069, "cells": 128, "mean_from_the_stack_with_no_layer": 0.431}, "r2SCAN": {"vacuum_step_hafnia_less_silica_eV": -1.448, "slab_gap_eV": 2.552, "highest_filled_state_shares": {"O": 0.95, "Si": 0.04, "Hf": 0.0, "Ti": 0.0, "Al": 0.01}, "lowest_empty_state_shares": {"O": 0.23, "Si": 0.0, "Hf": 0.04, "Ti": 0.72, "Al": 0.0}, "threshold_shift_V": 0.994, "largest_force_left_eV_per_angstrom": 0.062, "dopants": {"Al": {"effective_coordination_number": 4.08, "oxygen_bond_angstrom": 1.785, "share_of_its_oxygens_on_Si": 0.7, "share_of_its_oxygens_on_Hf": 0.5}, "Ti": {"effective_coordination_number": 4.08, "oxygen_bond_angstrom": 1.861, "share_of_its_oxygens_on_Si": 0.12, "share_of_its_oxygens_on_Hf": 1.0}}, "Si_O_Si_bridges": 38, "oxygens_on_one_Si": 20, "O_O_bonds": 0}, "structure_from_the_learned_potentials": {"cell_angstrom": [10.5, 10.5, 29.0], "elements": "O O Si Si Si O O O Si O O Si O O Si O Si O Si Si O O O O O Si O Si O O O O Si O Si Si O O Si O O O O Si O O O O O O Si O O Si O O O O O O Si O Si O Si Si O O O Si Si O O O O O O O Hf O O Hf O Hf O Hf Hf O Hf O Hf Hf O O Hf O O O Hf O O O O O O Hf O O Hf O O Hf O O Hf O Hf O Hf O Hf Hf Hf O Hf O Hf O O O Hf O O O O O O O O O Hf O O Hf O O O O O Ti O O O O O Al O Al Al O Al Al O Al Ti", "tags": "111000111001100110111010000111100000001000100111101011110011111010111000221111211121221112211211222122211221112111112111122122111212121122111112111111111111111111111", "positions_angstrom": [[4.903, 10.045, 11.382], [9.694, 0.654, 10.782], [0.862, 6.586, 11.349], [5.177, 0.056, 7.069], [10.236, 8.836, 7.455], [8.065, 0.122, 8.768], [10.184, 2.194, 12.75], [1.922, 10.362, 10.733], [3.136, 6.754, 16.676], [1.141, 4.42, 7.848], [4.697, 5.555, 5.888], [10.115, 2.181, 11.11], [4.145, 7.932, 16.009], [2.021, 5.082, 5.484], [1.091, 3.98, 6.282], [1.827, 7.841, 11.593], [4.371, 10.4, 12.857], [6.965, 6.523, 7.032], [9.063, 10.042, 9.858], [4.849, 4.693, 9.73], [1.22, 6.057, 9.881], [5.476, 10.496, 8.632], [8.017, 6.847, 9.379], [4.266, 1.364, 6.67], [8.49, 2.088, 7.039], [3.159, 6.142, 6.014], [2.283, 10.496, 5.698], [5.23, 0.618, 10.142], [0.882, 5.63, 12.733], [1.116, 2.315, 10.4], [4.769, 6.002, 10.752], [9.384, 10.019, 6.659], [2.674, 8.983, 6.212], [4.204, 9.258, 6.79], [2.622, 1.268, 6.682], [8.585, 3.684, 6.695], [8.774, 4.814, 7.876], [2.877, 6.382, 7.601], [2.25, 1.228, 9.868], [6.706, 0.15, 6.463], [2.934, 7.616, 5.33], [1.292, 8.655, 7.044], [0.326, 9.561, 12.789], [8.154, 0.487, 7.19], [1.854, 2.555, 6.104], [8.283, 9.042, 10.839], [3.253, 4.516, 9.359], [3.001, 5.867, 15.338], [5.799, 3.752, 10.62], [9.471, 7.399, 7.262], [3.637, 2.154, 14.526], [7.084, 4.106, 6.105], [7.301, 6.94, 11.858], [10.074, 8.956, 14.084], [6.57, 1.284, 10.677], [5.408, 9.964, 14.13], [10.009, 3.853, 5.849], [5.543, 4.683, 8.252], [2.95, 9.654, 13.093], [9.811, 6.948, 11.303], [8.354, 7.437, 10.815], [5.968, 5.105, 13.157], [1.766, 9.395, 12.013], [2.164, 1.002, 8.242], [4.595, 5.721, 12.338], [2.068, 5.464, 8.665], [0.538, 9.16, 15.344], [3.839, 1.527, 10.1], [4.064, 1.492, 13.097], [8.352, 6.4, 7.894], [6.032, 5.204, 6.778], [10.206, 9.215, 9.035], [9.298, 3.374, 22.025], [1.792, 10.235, 21.406], [9.809, 1.878, 20.096], [8.968, 6.989, 17.815], [4.084, 6.146, 17.876], [10.176, 3.903, 17.743], [3.234, 8.635, 21.855], [2.312, 3.132, 14.597], [7.33, 4.09, 17.001], [8.856, 1.518, 14.047], [9.876, 8.718, 23.67], [5.871, 3.758, 20.743], [1.823, 1.64, 23.331], [3.004, 1.598, 21.668], [4.614, 10.015, 16.247], [4.882, 5.671, 20.802], [3.057, 1.252, 18.264], [4.052, 3.417, 21.821], [8.609, 1.456, 21.821], [9.927, 10.49, 19.426], [0.545, 8.692, 19.239], [6.733, 4.791, 22.566], [5.817, 10.452, 20.715], [4.9, 2.999, 15.065], [9.689, 7.068, 21.784], [7.135, 7.781, 23.596], [5.86, 6.655, 22.645], [0.988, 0.594, 18.07], [9.803, 10.21, 21.53], [1.427, 3.59, 21.532], [1.904, 8.686, 23.485], [6.678, 1.962, 21.105], [5.828, 9.093, 18.951], [0.549, 6.961, 23.245], [1.646, 6.85, 21.546], [2.106, 1.944, 19.905], [5.087, 7.327, 19.575], [2.258, 5.066, 19.715], [1.815, 5.066, 23.554], [0.989, 9.259, 17.256], [5.076, 1.126, 17.342], [6.671, 9.412, 16.375], [8.651, 5.142, 18.378], [8.211, 9.344, 19.861], [8.642, 5.278, 21.786], [6.579, 6.385, 18.362], [0.917, 3.498, 19.472], [4.384, 7.087, 13.176], [1.204, 6.83, 19.556], [2.946, 5.211, 21.846], [0.434, 3.423, 23.226], [3.18, 7.852, 19.926], [8.305, 8.578, 22.191], [9.818, 1.458, 23.513], [7.786, 8.634, 18.025], [7.696, 4.47, 20.045], [4.367, 1.068, 19.841], [7.302, 10.371, 22.189], [0.784, 3.211, 16.146], [9.839, 5.249, 23.566], [10.132, 1.837, 15.477], [5.319, 8.426, 21.408], [7.315, 6.949, 21.165], [10.17, 5.356, 19.856], [3.864, 6.802, 22.906], [4.23, 0.059, 22.093], [7.399, 1.978, 15.548], [7.672, 1.26, 18.434], [6.668, 3.76, 14.674], [5.481, 3.562, 18.66], [3.054, 9.785, 17.524], [0.61, 10.308, 23.119], [8.867, 3.122, 10.7], [9.394, 9.696, 17.532], [7.389, 2.653, 13.059], [3.297, 0.9, 15.51], [0.58, 4.896, 15.066], [5.66, 5.062, 17.515], [8.608, 9.883, 14.162], [3.404, 4.718, 12.733], [9.563, 7.438, 14.023], [5.644, 5.459, 15.714], [6.68, 7.511, 14.499], [2.204, 4.885, 13.984], [8.392, 5.097, 14.114], [7.312, 6.298, 13.392], [10.023, 5.749, 13.969], [1.773, 7.223, 17.431], [7.164, 2.823, 11.182], [4.97, 6.861, 14.78], [2.153, 3.011, 17.627], [6.985, 9.21, 14.652], [6.697, 2.124, 17.398]]}, "structure_after_r2SCAN": {"cell_angstrom": [10.5, 10.5, 29.0], "elements": "O O Si Si Si O O O Si O O Si O O Si O Si O Si Si O O O O O Si O Si O O O O Si O Si Si O O Si O O O O Si O O O O O O Si O O Si O O O O O O Si O Si O Si Si O O O Si Si O O O O O O O Hf O O Hf O Hf O Hf Hf O Hf O Hf Hf O O Hf O O O Hf O O O O O O Hf O O Hf O O Hf O O Hf O Hf O Hf O Hf Hf Hf O Hf O Hf O O O Hf O O O O O O O O O Hf O O Hf O O O O O Ti O O O O O Al O Al Al O Al Al O Al Ti", "tags": "111000111001100110111010000111100000001000100111101011110011111010111000221111211121221112211211222122211221112111112111122122111212121122111112111111111111111111111", "positions_angstrom": [[4.916, 10.201, 11.367], [9.787, 0.786, 10.635], [0.867, 6.716, 11.278], [5.177, 0.056, 7.069], [10.236, 8.836, 7.455], [8.065, 0.122, 8.768], [10.202, 2.295, 12.645], [1.984, 10.501, 10.71], [3.12, 7.079, 16.544], [1.141, 4.42, 7.848], [4.697, 5.555, 5.888], [10.154, 2.31, 11.006], [4.138, 8.242, 15.878], [2.021, 5.082, 5.484], [1.091, 3.98, 6.282], [1.836, 7.974, 11.488], [4.331, 10.561, 12.816], [6.965, 6.523, 7.032], [9.116, 10.116, 9.834], [4.842, 4.765, 9.716], [1.206, 6.12, 9.837], [5.476, 10.496, 8.632], [8.028, 6.915, 9.362], [4.266, 1.364, 6.67], [8.49, 2.088, 7.039], [3.159, 6.142, 6.014], [2.283, 10.496, 5.698], [5.253, 0.724, 10.095], [0.902, 5.809, 12.685], [1.173, 2.459, 10.341], [4.782, 6.146, 10.632], [9.384, 10.019, 6.659], [2.674, 8.983, 6.212], [4.204, 9.258, 6.79], [2.622, 1.268, 6.682], [8.585, 3.684, 6.695], [8.774, 4.814, 7.876], [2.877, 6.382, 7.601], [2.293, 1.348, 9.834], [6.706, 0.15, 6.463], [2.934, 7.616, 5.33], [1.292, 8.655, 7.044], [0.314, 9.692, 12.653], [8.154, 0.487, 7.19], [1.854, 2.555, 6.104], [8.355, 9.162, 10.869], [3.244, 4.546, 9.386], [3.018, 6.182, 15.201], [5.792, 3.879, 10.658], [9.471, 7.399, 7.262], [3.616, 2.379, 14.421], [7.084, 4.106, 6.105], [7.272, 7.119, 11.798], [10.054, 9.168, 13.971], [6.597, 1.419, 10.583], [5.394, 10.213, 14.08], [10.009, 3.853, 5.849], [5.543, 4.683, 8.252], [2.94, 9.763, 13.067], [9.804, 7.027, 11.277], [8.364, 7.557, 10.775], [5.973, 5.326, 13.075], [1.782, 9.516, 11.954], [2.164, 1.002, 8.242], [4.619, 5.935, 12.229], [2.068, 5.464, 8.665], [0.531, 9.448, 15.2], [3.884, 1.66, 10.022], [3.95, 1.64, 13.011], [8.352, 6.4, 7.894], [6.032, 5.204, 6.778], [10.206, 9.215, 9.035], [9.29, 3.797, 21.806], [1.784, 10.658, 21.188], [9.854, 2.309, 19.904], [9.094, 7.32, 17.709], [4.092, 6.491, 17.73], [10.18, 4.228, 17.583], [3.227, 9.058, 21.636], [2.305, 3.373, 14.48], [7.355, 4.412, 16.87], [8.862, 1.717, 13.954], [9.869, 9.142, 23.451], [5.862, 4.17, 20.574], [1.815, 2.063, 23.112], [2.996, 2.022, 21.45], [4.703, 10.292, 16.251], [4.88, 6.094, 20.59], [3.089, 1.655, 18.061], [4.044, 3.84, 21.602], [8.602, 1.879, 21.602], [9.868, 10.932, 19.17], [0.556, 9.14, 19.06], [6.726, 5.214, 22.347], [5.803, 10.876, 20.516], [4.907, 3.226, 14.861], [9.681, 7.492, 21.565], [7.128, 8.205, 23.377], [5.852, 7.078, 22.426], [0.973, 1.029, 17.806], [9.795, 10.633, 21.311], [1.42, 4.014, 21.313], [1.896, 9.11, 23.266], [6.678, 2.379, 20.892], [5.794, 9.516, 18.699], [0.541, 7.384, 23.026], [1.638, 7.273, 21.327], [2.104, 2.331, 19.688], [5.07, 7.75, 19.364], [2.225, 5.509, 19.502], [1.808, 5.489, 23.335], [1.027, 9.65, 17.093], [5.187, 1.481, 17.227], [6.734, 9.685, 16.236], [8.678, 5.477, 18.195], [8.211, 9.681, 19.673], [8.635, 5.701, 21.567], [6.608, 6.832, 18.132], [0.929, 3.886, 19.283], [4.42, 7.325, 13.027], [1.107, 7.232, 19.369], [2.938, 5.634, 21.627], [0.427, 3.846, 23.007], [3.173, 8.262, 19.73], [8.298, 9.001, 21.972], [9.811, 1.881, 23.294], [7.835, 8.921, 17.87], [7.67, 4.88, 19.841], [4.384, 1.523, 19.657], [7.294, 10.795, 21.97], [0.789, 3.462, 16.03], [9.831, 5.672, 23.347], [10.111, 2.105, 15.362], [5.312, 8.849, 21.189], [7.296, 7.37, 20.947], [10.132, 5.708, 19.719], [3.857, 7.225, 22.688], [4.223, 0.482, 21.874], [7.425, 2.256, 15.483], [7.827, 1.565, 18.318], [6.669, 3.992, 14.558], [5.487, 3.934, 18.504], [3.094, 10.136, 17.472], [0.603, 10.731, 22.9], [8.89, 3.236, 10.609], [9.405, 10.013, 17.325], [7.41, 2.841, 12.974], [3.326, 1.206, 15.521], [0.598, 5.156, 15.002], [5.684, 5.426, 17.384], [8.597, 10.091, 14.032], [3.417, 4.959, 12.647], [9.546, 7.648, 13.97], [5.598, 5.694, 15.586], [6.652, 7.736, 14.427], [2.218, 5.126, 13.893], [8.396, 5.316, 14.037], [7.308, 6.524, 13.341], [10.027, 5.97, 13.894], [1.762, 7.579, 17.271], [7.191, 2.953, 11.111], [4.914, 7.111, 14.659], [2.209, 3.419, 17.451], [6.968, 9.431, 14.519], [6.796, 2.45, 17.303]]}, "run_times": ["melt and quench of 2 cells with the learned potential PET-MAD, 64 runs (165 atoms): 2,324 to 6,083 s each on 4 vCPUs (AMD EPYC, Intel Xeon).", "r²SCAN relaxation, 128 runs (165 atoms): 109 to 715 s each on 16 vCPUs (AMD EPYC, Intel Xeon).", "HSE06 single point, 4 runs (165 atoms): 461 to 932 s each on 16 vCPUs (AMD EPYC, Intel Xeon)."]}